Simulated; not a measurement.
{"series": "Selective deposition: each precursor, with no inhibitor, on two surfaces. The first is bare Cu(111), and the second is amorphous SiO₂ with 4.1 F per nm²", "what_changes": "the precursor", "about": "These values are gathered from the members' own records, and the series may have further members that aren't given here. A pair of members is compared in the methods that have both. The methods disagree on it if two put it in opposite orders, each by more than any stated margin, and it's otherwise too close to tell if one is within that margin. Signs are counted likewise. A percentage is null where the mean size is within the margin. Agreement between methods doesn't show that they're right.", "quantities": [{"quantity": "the precursor's binding energy on the first clean surface less that on the second, in eV, which is negative where the first binds it more strongly", "methods_and_checks": ["Plane-wave PAW DFT, on periodic slabs. Learned potentials quenched any glass and proposed the poses and paths, and r²SCAN+rVV10 refined the lowest, so it gives the structures, bond lengths and charges. The other functionals' energies are single points on those structures, with hybrids only where the slab has a gap. A lower pose or path may exist, and only a few sorts of first reaction were searched. This method's transition states missed our check against measurements: r²SCAN+rVV10 put 18 of 19, mostly of small molecules on silicon and metals, lower against the gas than experiments do, and was off by 0.38 eV on average (76% of their mean size, or 3.7 decades in a rate at 250 °C), and rev-vdW-DF2 by 0.30 eV (59%). A second check judged r²SCAN+rVV10's mean errors by pass marks that we fixed beforehand. Its measurements are mostly of small molecules, and its desorptions mostly of weakly bound ones, near 200 K. The 55 free-energy barriers to desorption from metals were 22% off, mostly too high, which passes, but is no better than guessing one value for all (rev-vdW-DF2 was 30% off, mostly too low, and misses). Without Au and Ag r²SCAN+rVV10's error is 32%, which would miss. The 31 on bare oxides and graphite were 18% off, which passes (rev-vdW-DF2 was 29% off, and misses). The 20 prefactors of desorption were 1.5 decades off, mostly too high, which only just passes, but is no better than guessing one value for all. The 16 free-energy barriers to a first reaction on metals were 26% off, mostly too low, which misses (rev-vdW-DF2 was 26% off, mostly too low, and misses). The 14 free-energy barriers to a layer's decomposition on metals were 51% off, mostly too high, which misses, and is no better than guessing one value for all (rev-vdW-DF2 was 50% off, and misses). The worst was four times too high, in a perfect layer that left its fragments no free site, and 3 more layers gave no value. The 10 chances that a precursor reacts at a collision were 4.2 decades off, too high in 8, which misses, and is no better than guessing one value for all (rev-vdW-DF2 was 4.0 decades off, too high in 8, and misses). About half of those references are our estimates from the dose that saturates a face, whereas the calculation is for its best site. The 12 chances that H₂ or CH₄ reacts at a collision with a metal were 1.6 decades off, too high in 12, which passes (rev-vdW-DF2 was 1.0 decades off, too high in 10, and passes). The 43 full layers' densities were 27% off, which misses. On metals the outcome was right for 42 of 43 molecules that react on heating, and 18 of 27 that leave whole, which misses. Another 5 of its slowest cases hadn't ended. No rate was checked for a precursor of Mo, Ru or Hf, on a native oxide, or for any precursor on a layer. These are calculated steps on ideal slabs, and no forecast of whether or where a film grows, even where the methods agree. A rule that we built on such steps called 22 of 50 published cases of selective deposition rightly (44%), where always saying “no selectivity” gets 25."], "members": [{"member": "Hf(MeCp)₂Me(OMe) [methoxo(methyl)bis(methylcyclopentadienyl)hafnium]", "note": "Its binding on fluorinated SiO₂ has these doubts. The bound molecule has a bond far longer than in the gas (Hf–O, by 20%), so it's only loosely called whole.", "r²SCAN+rVV10": -0.25, "rev-vdW-DF2": -0.16, "optB88-vdW": -0.04}, {"member": "HfCl₄ [hafnium tetrachloride]", "r²SCAN+rVV10": -0.62, "rev-vdW-DF2": -0.27, "optB88-vdW": -0.07}]}]}